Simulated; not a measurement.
{"material": "A free film of wurtzite (P6₃mc) AlN with (11-20) faces, 7 layers of cations thick, at its crystal's own lattice, bare", "series": ["A free film of wurtzite (P6₃mc) AlN with (11-20) faces, at its crystal's own lattice, bare. What changes is the thickness.", "A free film of a compound in the phase wurtzite (P6₃mc) with (11-20) faces, 7 layers of cations thick, at its crystal's own lattice, bare. What changes is the compound."], "method": "Plane-wave PAW DFT in VASP 6.6.1, with static nuclei and a 600 eV cutoff, on a neutral periodic film of Al14N14 with 14 Å of vacuum and a dipole correction. It was cut from the crystal's r²SCAN+rVV10 structure (indexed on a cell of 3.102, 3.102 and 4.970 Å at 90.0°, 90.0° and 120.0°), with a face of 4.970 × 5.372 Å at 90.0°. Energies are on a 2×3 k-mesh that is shifted off Γ. Levels are on a 4×4 one with Γ, which can miss a band's edge, and so are HSE06's energies, as differences from r²SCAN+rVV10's. One-shot HSE06 is HSE06's energy and levels on r²SCAN+rVV10's orbitals, without self-consistency. There is no vibrational energy, substrate or electrode. The learned potential PET-MAD, with an electrostatic term of ours, relaxed 178 arrangements of a face on 1 cut between the layers of cations, with the inside held, and then 10 whole films. With its steps, r²SCAN+rVV10 relaxed 1 structure. No larger cell was searched, and no other phase unless the film fell into it. Every atom was free, with no symmetry. The other functionals' values are single points on that structure and on its crystal's. Quantum ESPRESSO's are from its version 7.5, on PseudoDojo's norm-conserving files at 90 Ry. By our own marks, a film keeps its phase if at most a twentieth of its middle layers' bonds break, as few are new, and as vectors they lie within 0.28 Å of the crystal's on average. A bond that moves by over 1.2 Å counts as broken.", "known_errors": ["r²SCAN+rVV10's bare surface energies, as means over Wulff shapes, against 17 measured on oxides, nearly all by calorimetry on powders: 28% off on average (our mark is 25%), and 7 are too large in size; the changes between them are 79% off (mark 50%), and 37 of 49 go the right way. This missed our marks. The measurements disagree too: monoclinic ZrO2 has 3.45 J/m² by its heat of solution (Radha et al., 2009), and 1.93 by that of adsorbing water (Drazin and Castro, 2015).", "r²SCAN+rVV10's shifts of the outer atoms, against 18 from diffraction on TiO2, Al2O3, MgO and ZnO: 64% off on average (our mark is 40%), and 12 are too large in size; 16 of 18 have the right sign. This missed our marks.", "The crystals' ionisation energies in HSE06, one-shot or self-consistent, against 9 from photoemission on oxides and GaN: 7% off on average (our mark is 10%), and 3 are too large in size; the changes between them are 71% off (mark 50%), and 24 of 27 go the right way. This missed our marks.", "A search with twice the effort, from another seed, found a lower form, by over 0.02 J/m², in 0 of 40 bare films that keep their phase. The largest gain was 0.00 J/m², or 0% of their mean surface energy.", "The records give the forms so found, but a film with no such start may have missed as much.", "In PBEsol, Quantum ESPRESSO's energies for each area differ from VASP's by 1.1% on average, in 82 of our bare films.", "On average over the 39 of our bare AlN films that had both, one-shot HSE06 differs from self-consistent HSE06 by 0.2% in the energy for each area, +0.12 eV (+1.9%) in the ionisation energy and +0.01 eV (+0.3%) in the gap."], "thickness_at_the_crystal's_density_nm": 1.09, "r²SCAN+rVV10_phase": "Of the 40 bonds that its middle has as cut, it has broken 0, and it has made 0 new. As vectors they lie 0.05 Å from the crystal's. The coordination there is 4.0. So it keeps its phase.", "energies": {"about": "The film's energy over that of its crystal, for the area of its two faces, so it's their mean.", "surface_energy_J_per_m2": {"r²SCAN+rVV10": 2.742, "r²SCAN": 2.544, "PBEsol": 2.445, "LDA": 2.582, "one-shot HSE06": 2.454, "PBEsol in Quantum ESPRESSO": 2.485, "spread_as_percent_of_the_main_value": 11}, "the_compound's_usual_phase": "wurtzite (P6₃mc)", "the_film's_energy_over_that_phase's_crystal_meV_per_cation": {"r²SCAN+rVV10": 652.7, "r²SCAN": 605.5, "PBEsol": 582.1, "LDA": 614.6, "one-shot HSE06": 584.1}}, "r²SCAN+rVV10_stress": {"about": "The film's stress beyond its crystal's, as the mean of its two faces. It's positive where a face would shrink, and x is along the cell's first axis.", "surface_stress_N_per_m": {"xx": -0.79, "yy": -0.8, "xy": 0.0}}, "r²SCAN+rVV10_polarisation": {"cations'_mean_shift_against_the_anions_along_x_y_and_the_normal_A": {"in_the_crystal": [0.588, 0.0, 0.0], "in_the_film's_middle": [0.588, 0.0, 0.0]}, "about_that_shift": "The film's is the crystal's, plus the mean change in each middle cation's offset from the centre of the 5 anions that are its nearest in the unstrained crystal.", "that_shift_in_the_middle_along_the_crystal's_as_percent_of_it": 100}, "levels_eV": {"the_top's_vacuum_over_the_bottom's": {"r²SCAN+rVV10": 0.0, "r²SCAN": 0.0, "PBEsol": 0.0, "LDA": 0.0}, "about_the_edges": "Against the vacuum beside each face. The film's own edges are its last filled and first empty levels, wherever in the film they lie. The crystal's edges are those of the bulk, placed by the mean potential at the middle layers' cations, so they leave out surface states and confinement.", "the_film's_own_edges": {"r²SCAN+rVV10": {"top": {"ionisation_energy": 6.01, "electron_affinity": 2.47}, "bottom": {"ionisation_energy": 6.01, "electron_affinity": 2.47}, "gap": 3.54}, "one-shot HSE06": {"top": {"ionisation_energy": 6.6, "electron_affinity": 2.33}, "bottom": {"ionisation_energy": 6.59, "electron_affinity": 2.33}, "gap": 4.26}}, "the_crystal's_edges": {"r²SCAN+rVV10": {"top": {"ionisation_energy": 6.26, "electron_affinity": 1.35}, "bottom": {"ionisation_energy": 6.26, "electron_affinity": 1.34}, "gap": 4.92}, "one-shot HSE06": {"top": {"ionisation_energy": 6.83, "electron_affinity": 1.23}, "bottom": {"ionisation_energy": 6.83, "electron_affinity": 1.23}, "gap": 5.6}}}, "r²SCAN+rVV10_structure": {"about": "Coordinations are Hoppe's effective ones, with their weighted bond lengths. An anion's charge is Bader's, with its hydrogens'. A face's anions are those down to 1.2 Å under its outer layer of cations.", "space_group_within_0.05_A": "Pmc2_1", "its_cut_leaves_two_like_faces": true, "the_crystal": {"coordination": 4.0, "bond_A": 1.888, "bader_charge_e": 2.41, "anions": ["2 N on 4 cations at 1.89 Å, -2.41 e"]}, "layers_of_cations_from_the_top": {"coordination": [3.0, 4.0, 4.0, 4.0, 4.0, 4.0, 3.0], "bond_A": [1.807, 1.883, 1.893, 1.887, 1.893, 1.883, 1.807], "bader_charge_e": [2.35, 2.42, 2.41, 2.42, 2.41, 2.42, 2.35]}, "spacings_between_them_A": [1.319, 1.609, 1.541, 1.541, 1.609, 1.319], "their_changes_from_the_crystal's_percent": [-15.0, 3.8, -0.6, -0.6, 3.7, -15.0], "each_face's_anions_and_any_foreign_ones_inside": {"top": ["2 N on 3 cations at 1.81 Å, -2.34 e"], "bottom": ["2 N on 3 cations at 1.81 Å, -2.34 e"]}, "cell_A": [[4.97, 0.0, 0.0], [0.0, 5.372, 0.0], [0.0, 0.0, 23.3]], "fractional_positions": {"N": "0.3671 0.3327 0.6992; 0.8671 0.6671 0.6992; 0.8723 0.1669 0.6334; 0.3723 0.8330 0.6334; 0.8750 0.6685 0.5668; 0.3750 0.3313 0.5668; 0.3741 0.8330 0.5000; 0.8741 0.1668 0.5000; 0.3751 0.3313 0.4332; 0.8751 0.6685 0.4332; 0.3724 0.8330 0.3665; 0.8723 0.1668 0.3665; 0.3672 0.3327 0.3008; 0.8672 0.6671 0.3008", "Al": "0.0116 0.3628 0.6918; 0.5115 0.6370 0.6918; 0.4910 0.1642 0.6352; 0.9910 0.8356 0.6352; 0.4928 0.6655 0.5661; 0.9928 0.3343 0.5661; 0.4925 0.1662 0.5000; 0.9924 0.8335 0.5000; 0.4928 0.6655 0.4339; 0.9928 0.3343 0.4339; 0.4910 0.1642 0.3648; 0.9910 0.8356 0.3648; 0.0116 0.3629 0.3082; 0.5116 0.6369 0.3082"}}, "run_times": ["a search of the faces with the learned potential PET-MAD, 2 runs (28 atoms): 101 to 134 s each on 16 vCPUs (AMD EPYC).", "a film's PBEsol single point in Quantum ESPRESSO (28 atoms): 124 s on 16 vCPUs (AMD EPYC).", "a crystal's PBEsol single point in Quantum ESPRESSO (4 atoms): 19 s on 8 vCPUs (Intel Xeon)."]}